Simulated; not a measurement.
{"formula": "NaAs", "space_group": "P2_1/c", "property": "refractive index and optical absorption", "method": {"name": "r²SCAN by independent particles, moved to HSE06's gap, without excitons, local fields, phonons or spin–orbit coupling", "program": "dft", "known_error": "In our tests on 54 crystals with direct gaps over 1.2 eV, it missed the refractive index measured below the gap by 3% on average, while Abbe numbers were about a quarter too high, and absorption near the edge was often only half the measured."}, "notes": ["The onsets share the error of HSE06's gap. In our tests on 150 semiconductors to which it gave 1 to 4 eV, HSE06 missed the measured gap by 0.3 eV on average, and was up to about 1 eV too narrow in ionic ones.", "Coordinates of k are in the reciprocal axes of the conventional cell."], "values": {"refractive_index_at_long_wavelengths": 2.95, "electronic_permittivity": 8.72, "refractive_index_at_589_nm": 3.56, "refractive_index_at_589_nm_by_polarisation": {"at 18° from c": 3.37, "at 45° from a": 3.47, "along b": 3.84}, "birefringence_at_long_wavelengths": 0.384, "birefringence_at_589_nm": 0.475, "abbe_number": null, "onset_of_direct_absorption_at_1_per_μm_eV": 1.26, "onset_above_band_gap_eV": 0.07, "onset_of_direct_absorption_at_10_per_μm_eV": 1.78, "direct_absorption_at_589_nm_per_μm": 17, "efficiency_of_an_ideal_solar_cell_0.5_μm_thick_by_direct_absorption_percent": 30.1}, "structure": {"cell": {"a": 6.226, "b": 5.848, "c": 11.52, "beta": 116.74}, "sites": [["Na", "4e", 0.2193, 0.11, 0.3301], ["Na", "4e", 0.2348, 0.6627, 0.5323], ["As", "4e", 0.3138, 0.161, 0.619], ["As", "4e", 0.3188, 0.6068, 0.2888]], "relaxed_in": "r²SCAN", "starting_structure": "a calculated one from the Materials Project"}, "ground_state": {"method": "r²SCAN", "program": "dft", "energy_above_hull_meV_per_atom": 0, "magnetic_order": "none"}, "notes_on_the_results": {"notes": ["Every transition is moved up by 0.29 eV, which makes the least direct gap 1.23 eV, as in HSE06. The band gap in HSE06 is 1.19 eV, and without phonons nothing is absorbed between the two.", "The transition across r²SCAN's least direct gap, at a point near k = (0.24, 0, 0.01), is weak: its Kane energy 2|p|²/m is 0.78 eV, as a mean over polarisations. The first transition at that point whose mean Kane energy is 1 eV or more lies 0.83 eV higher.", "Some polarisation reaches 1 per μm at 1.23 eV, and at 1.55 eV all of them do, a spread of 0.32 eV. The first polarisation lies perpendicular to the bc plane and the last at 3° from c, 85° apart.", "Up to 8 eV, the mean ε₂, smoothed, has peaks of 10 at 3.3 eV and 9.3 at 5.9 eV.", "Light of 589 nm lies above the direct gap, so the index there is the real part of a complex one, which we haven't tested and which can change fast with the wavelength. The mean index doesn't rise from 656 nm to 486, where it is 3.45 and 3.36, so it has no Abbe number.", "Sunlight (AM1.5G) offers 40.4 mA/cm² above the band gap of 1.19 eV, of which a film 500 nm thick on a mirror, with no reflection at its front, absorbs 36.5. With only the radiative loss of a perfect absorber with that gap, a film's efficiency would be 30.1%.", "The remaining notes are on the crystal's structure and ground state.", "At its size, the gap in r²SCAN is typically 20 to 40% too narrow, by our tests, and can be under half the real one."]}, "run_times": {"this_property": ["HSE06 single point with band energies (16 atoms, 48 k-points, bands at 8 k-points): 34 s on 32 vCPUs (AMD EPYC).", "r²SCAN single point with independent-particle optics (16 atoms, 90 k-points, 70 empty bands): 24 min on 4 vCPUs (AMD EPYC).", "r²SCAN single point with independent-particle optics (16 atoms, 90 k-points, 1 k-point for the optics, 24 empty bands): 13 s on 16 vCPUs (AMD EPYC).", "Together these used 2.0 vCPU-hours."]}}